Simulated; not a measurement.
{"series": "A free film of polar orthorhombic (Pca2₁) ZrO2 with (111) faces, 5 layers of cations thick, at its crystal's own lattice, with n × (O added as a peroxide) on each face of the cell", "what_changes": "the number n", "about": "These values are gathered from the members' own records, and the series may have further members that aren't given here. A pair of members is compared in the methods that have both. The methods disagree on it if two put it in opposite orders, each by more than any stated margin, and it's otherwise too close to tell if one is within that margin. Signs are counted likewise. A percentage is null where the mean size is within the margin. Agreement between methods doesn't show that they're right.", "quantities": [{"quantity": "the film's energy over the compound's usual crystal, against free O2 at 0 K, in meV per cation", "methods_and_checks": ["Single points, in VASP unless another code is named, on r²SCAN+rVV10 structures that the learned potential PET-MAD searched, at 0 K with static nuclei. One-shot HSE06 is HSE06's energy and levels on r²SCAN+rVV10's orbitals, without self-consistency. It hasn't been checked against measurements. A search with twice the effort, from another seed, found a lower form, by over 0.02 J/m², in 3 of 34 films with an ending or moved ions that keep their phase. The largest gain was 0.09 J/m², or 8% of their mean surface energy. The records give the forms so found, but a film with no such start may have missed as much."], "members": [{"member": "n = 1", "note": "A film that we count as having left this phase is 0.07 J/m² lower in r²SCAN+rVV10. Its faces have over 11 μC/cm² of uncancelled charge.", "r²SCAN+rVV10": 497.8, "r²SCAN": 454.8, "PBEsol": 430.3, "LDA": 457.0, "one-shot HSE06": 454.0}, {"member": "n = 4", "note": "Its faces have over 11 μC/cm² of uncancelled charge. A triplet of the film was tried, and didn't converge.", "r²SCAN+rVV10": 656.9, "r²SCAN": 644.5, "PBEsol": 557.6, "LDA": 489.3, "one-shot HSE06": 680.0}], "agreement": {"margin": 3.0, "all methods": {"on_each_member's_sign": {"agree": 2, "disagree": 0}, "on_each_pair's_order": {"agree": 1, "disagree": 0}}, "r²SCAN against r²SCAN+rVV10": {"on_each_member's_sign": {"agree": 2, "disagree": 0}, "on_each_pair's_order": {"agree": 1, "disagree": 0}, "mean_difference": -27.7, "mean_absolute_difference_as_percent_of_the_mean_size": 4.8, "mean_absolute_difference_in_changes_between_members_as_percent_of_their_mean_size": 19.2}, "PBEsol against r²SCAN+rVV10": {"on_each_member's_sign": {"agree": 2, "disagree": 0}, "on_each_pair's_order": {"agree": 1, "disagree": 0}, "mean_difference": -83.4, "mean_absolute_difference_as_percent_of_the_mean_size": 14.4, "mean_absolute_difference_in_changes_between_members_as_percent_of_their_mean_size": 20.0}, "LDA against r²SCAN+rVV10": {"on_each_member's_sign": {"agree": 2, "disagree": 0}, "on_each_pair's_order": {"agree": 1, "disagree": 0}, "mean_difference": -104.0, "mean_absolute_difference_as_percent_of_the_mean_size": 18.0, "mean_absolute_difference_in_changes_between_members_as_percent_of_their_mean_size": 79.7}, "one-shot HSE06 against r²SCAN+rVV10": {"on_each_member's_sign": {"agree": 2, "disagree": 0}, "on_each_pair's_order": {"agree": 1, "disagree": 0}, "mean_difference": -10.3, "mean_absolute_difference_as_percent_of_the_mean_size": 5.8, "mean_absolute_difference_in_changes_between_members_as_percent_of_their_mean_size": 42.0}}}, {"quantity": "the film's gap, in eV", "methods_and_checks": ["Single points, in VASP unless another code is named, on r²SCAN+rVV10 structures that the learned potential PET-MAD searched, at 0 K with static nuclei. One-shot HSE06 is HSE06's energy and levels on r²SCAN+rVV10's orbitals, without self-consistency. The crystals' ionisation energies in HSE06, one-shot or self-consistent, against 9 from photoemission on oxides and GaN: 7% off on average (our mark is 10%), and 3 are too large in size; the changes between them are 71% off (mark 50%), and 24 of 27 go the right way. This missed our marks. A search with twice the effort, from another seed, found a lower form, by over 0.02 J/m², in 3 of 34 films with an ending or moved ions that keep their phase. The largest gain was 0.09 J/m², or 8% of their mean surface energy. The records give the forms so found, but a film with no such start may have missed as much. One-shot gaps are wider than self-consistent ones by 10% in TiO2, 32% in CeO2, and within 5% of them in our other compounds that had both."], "members": [{"member": "n = 1", "note": "A film that we count as having left this phase is 0.07 J/m² lower in r²SCAN+rVV10. Its faces have over 11 μC/cm² of uncancelled charge.", "r²SCAN+rVV10": 1.91, "one-shot HSE06": 3.33}, {"member": "n = 4", "note": "Its faces have over 11 μC/cm² of uncancelled charge. A triplet of the film was tried, and didn't converge.", "r²SCAN+rVV10": 2.26, "one-shot HSE06": 3.68}], "agreement": {"margin": 0.05, "one-shot HSE06 against r²SCAN+rVV10": {"on_each_member's_sign": {"agree": 2, "disagree": 0}, "on_each_pair's_order": {"agree": 1, "disagree": 0}, "mean_difference": 1.42, "mean_absolute_difference_as_percent_of_the_mean_size": 68.1, "mean_absolute_difference_in_changes_between_members_as_percent_of_their_mean_size": 0.0}}}, {"quantity": "the energy of the change from the bare film, against free O2 at 0 K, in eV for each (O added as a peroxide)", "methods_and_checks": ["Single points, in VASP unless another code is named, on r²SCAN+rVV10 structures that the learned potential PET-MAD searched, at 0 K with static nuclei. One-shot HSE06 is HSE06's energy and levels on r²SCAN+rVV10's orbitals, without self-consistency. It hasn't been checked against measurements. A search with twice the effort, from another seed, found a lower form, by over 0.02 J/m², in 3 of 34 films with an ending or moved ions that keep their phase. The largest gain was 0.09 J/m², or 8% of their mean surface energy. The records give the forms so found, but a film with no such start may have missed as much."], "members": [{"member": "n = 1", "note": "A film that we count as having left this phase is 0.07 J/m² lower in r²SCAN+rVV10. Its faces have over 11 μC/cm² of uncancelled charge.", "r²SCAN+rVV10": 0.093, "r²SCAN": 0.196, "PBEsol": 0.092, "LDA": -0.212, "one-shot HSE06": 0.359}, {"member": "n = 4", "note": "Its faces have over 11 μC/cm² of uncancelled charge. A triplet of the film was tried, and didn't converge.", "r²SCAN+rVV10": 0.421, "r²SCAN": 0.524, "PBEsol": 0.341, "LDA": 0.028, "one-shot HSE06": 0.655}], "agreement": {"margin": 0.03, "all methods": {"on_each_member's_sign": {"agree": 0, "disagree": 1, "too_close_to_tell": 1}, "on_each_pair's_order": {"agree": 1, "disagree": 0}}, "r²SCAN against r²SCAN+rVV10": {"on_each_member's_sign": {"agree": 2, "disagree": 0}, "on_each_pair's_order": {"agree": 1, "disagree": 0}, "mean_difference": 0.103, "mean_absolute_difference_as_percent_of_the_mean_size": 40.1, "mean_absolute_difference_in_changes_between_members_as_percent_of_their_mean_size": 0.0}, "PBEsol against r²SCAN+rVV10": {"on_each_member's_sign": {"agree": 2, "disagree": 0}, "on_each_pair's_order": {"agree": 1, "disagree": 0}, "mean_difference": -0.0405, "mean_absolute_difference_as_percent_of_the_mean_size": 15.8, "mean_absolute_difference_in_changes_between_members_as_percent_of_their_mean_size": 24.1}, "LDA against r²SCAN+rVV10": {"on_each_member's_sign": {"agree": 0, "disagree": 1, "too_close_to_tell": 1}, "on_each_pair's_order": {"agree": 1, "disagree": 0}, "mean_difference": -0.349, "mean_absolute_difference_as_percent_of_the_mean_size": 135.8, "mean_absolute_difference_in_changes_between_members_as_percent_of_their_mean_size": 26.8}, "one-shot HSE06 against r²SCAN+rVV10": {"on_each_member's_sign": {"agree": 2, "disagree": 0}, "on_each_pair's_order": {"agree": 1, "disagree": 0}, "mean_difference": 0.25, "mean_absolute_difference_as_percent_of_the_mean_size": 97.3, "mean_absolute_difference_in_changes_between_members_as_percent_of_their_mean_size": 9.8}}}, {"quantity": "the vacuum's level beside the polarisation's negative face, over that beside its positive one, in eV", "methods_and_checks": ["Single points, in VASP unless another code is named, on r²SCAN+rVV10 structures that the learned potential PET-MAD searched, at 0 K with static nuclei. One-shot HSE06 is HSE06's energy and levels on r²SCAN+rVV10's orbitals, without self-consistency. It hasn't been checked against measurements. A search with twice the effort, from another seed, found a lower form, by over 0.02 J/m², in 3 of 34 films with an ending or moved ions that keep their phase. The largest gain was 0.09 J/m², or 8% of their mean surface energy. The records give the forms so found, but a film with no such start may have missed as much."], "members": [{"member": "n = 1", "note": "A film that we count as having left this phase is 0.07 J/m² lower in r²SCAN+rVV10. Its faces have over 11 μC/cm² of uncancelled charge.", "r²SCAN+rVV10": 1.73, "r²SCAN": 1.73, "PBEsol": 1.57, "LDA": 1.58}, {"member": "n = 4", "note": "Its faces have over 11 μC/cm² of uncancelled charge. A triplet of the film was tried, and didn't converge.", "r²SCAN+rVV10": 1.09, "r²SCAN": 1.09, "PBEsol": 0.96, "LDA": 0.98}], "agreement": {"margin": 0.05, "all methods": {"on_each_member's_sign": {"agree": 2, "disagree": 0}, "on_each_pair's_order": {"agree": 1, "disagree": 0}}, "r²SCAN against r²SCAN+rVV10": {"on_each_member's_sign": {"agree": 2, "disagree": 0}, "on_each_pair's_order": {"agree": 1, "disagree": 0}, "mean_difference": 0.0, "mean_absolute_difference_as_percent_of_the_mean_size": 0.0, "mean_absolute_difference_in_changes_between_members_as_percent_of_their_mean_size": 0.0}, "PBEsol against r²SCAN+rVV10": {"on_each_member's_sign": {"agree": 2, "disagree": 0}, "on_each_pair's_order": {"agree": 1, "disagree": 0}, "mean_difference": -0.145, "mean_absolute_difference_as_percent_of_the_mean_size": 10.3, "mean_absolute_difference_in_changes_between_members_as_percent_of_their_mean_size": 4.7}, "LDA against r²SCAN+rVV10": {"on_each_member's_sign": {"agree": 2, "disagree": 0}, "on_each_pair's_order": {"agree": 1, "disagree": 0}, "mean_difference": -0.13, "mean_absolute_difference_as_percent_of_the_mean_size": 9.2, "mean_absolute_difference_in_changes_between_members_as_percent_of_their_mean_size": 6.2}}}, {"quantity": "the polar shift in the film's middle, as a percentage of the crystal's", "methods_and_checks": ["Single points, in VASP unless another code is named, on r²SCAN+rVV10 structures that the learned potential PET-MAD searched, at 0 K with static nuclei. One-shot HSE06 is HSE06's energy and levels on r²SCAN+rVV10's orbitals, without self-consistency. It hasn't been checked against measurements. A search with twice the effort, from another seed, found a lower form, by over 0.02 J/m², in 3 of 34 films with an ending or moved ions that keep their phase. The largest gain was 0.09 J/m², or 8% of their mean surface energy. The records give the forms so found, but a film with no such start may have missed as much."], "members": [{"member": "n = 1", "note": "A film that we count as having left this phase is 0.07 J/m² lower in r²SCAN+rVV10. Its faces have over 11 μC/cm² of uncancelled charge.", "r²SCAN+rVV10": 69.0}, {"member": "n = 4", "note": "Its faces have over 11 μC/cm² of uncancelled charge. A triplet of the film was tried, and didn't converge.", "r²SCAN+rVV10": 69.0}]}]}